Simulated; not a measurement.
{"formula": "LaScGe", "space_group": "I4/mmm", "property": "magnetic moments under pressure", "method": {"name": "r²SCAN, from cells of slightly less and more volume with the shape and atoms relaxed, at 0 K", "program": "dft", "known_error": "In our tests of r²SCAN on three strongly magnetic metals, the net moment's fall with pressure was within 12% of the measured one in two of them, but three times too small in YFe₂, and in 29 crystals whose d ln m/d ln V was 1 or more, another meta-GGA found no magnetic order in half, and typically differed by a factor of two in the rest."}, "notes": ["The remaining notes are on the crystal's structure and ground state.", "r²SCAN can give a metal moments that are too large, or that the real one lacks, and can choose the wrong order."], "structure": {"cell": {"a": 4.371, "c": 16.376}, "sites": [["La", "4e", 0, 0, 0.1771], ["Sc", "4c", 0, 0.5, 0], ["Ge", "4e", 0, 0, 0.382]], "relaxed_in": "r²SCAN", "starting_structure": "a calculated one from the Materials Project"}, "values": {"log_moment_slope_with_log_volume": 0.14, "hydrostatic_bulk_modulus_GPa": 64.6}, "ground_state": {"method": "r²SCAN", "program": "dft", "energy_above_hull_meV_per_atom": 0, "magnetic_order": "ferromagnetic"}, "notes_on_the_results": {"notes": ["With 2% less and more volume (steps of 0.02 in ln V), and the shape and atoms relaxed, in the same magnetic order, the pressure changes by +1.34 and −1.24 GPa, which is a bulk modulus of 64.6 GPa. Each 1% of volume changes a by 0.33% and c by 0.34%.", "The integral of the spin density's size, which is 0.39 μB per atom, changes by −0.37% when squeezed and by +0.21% when stretched, so d ln m/d ln V is 0.14. The net moment changes by +0.002 and −0.003 μB per formula unit."]}, "run_times": {"this_property": ["r²SCAN relaxation in a fixed cell, 5 runs (6 atoms, 576 k-points, spin-polarised): from 11 s (1 step) to 22 s (4 steps) on 16 vCPUs (AMD EPYC), summing to 79 s."]}}